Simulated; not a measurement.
{"property": "core-level binding energies and their shifts (XPS)", "surface": "bare C54-TiSi₂(001)", "species": "Hhfac (hexafluoroacetylacetone (enol)), adsorbed whole. 2 of its O are each bonded to 1 Ti of the surface; 1 of its F is bonded to 1 Ti of the surface; 1 of its C is bonded to 1 Si of the surface.", "structure_from": "r²SCAN+rVV10 in our DFT code relaxed it, after a search with a learned potential. It's the lowest structure found in which the adsorbate stays whole, and its reactions, which may lead lower, weren't searched for. In that functional it lies at -3.35 eV from the clean slab and the free adsorbate.", "series": ["Core levels after adsorption of the β-diketones on bare C54-TiSi₂(001), changing the end groups", "Core levels after adsorption of Hhfac on bare silicides and aluminides, changing the compound"], "slab": "The slab was cut from the bulk crystal, with 4 atomic layers. The lowest 2 are held at the bulk's places. Here its cell has 32 Ti, 64 Si, 2 O, 5 C, 6 F and 2 H in all, on 1.57 nm², which makes 0.64 of the added species per nm². This four-layer slab takes a slight (2×1) distortion, which is calculated and not a measured one. The clean face is metastable, as a rearranged form of a slab of 96 atoms lies about 1.1 eV lower in r²SCAN+rVV10.", "definition": "A binding energy is the energy that takes one electron out of that atom's core shell, with the other electrons relaxed and the nuclei held, as in the main line of an X-ray photoelectron spectrum (XPS). It counts from the Fermi level. For a shift from a gas, the clean face's work function is added. A shift is this line less the other, so that a positive one is a higher binding energy. Its initial-state part is the change in the depth of the shell's Kohn–Sham level without a hole, and its final-state part is the rest, which is negative where the hole is better screened. Satellites, multiplets and vibrations are left out.", "method": "Plane-wave PAW DFT in VASP 6.6.1, in r²SCAN, RPBE and PBEsol, all on that one structure, with a cutoff of 450 eV, real-space projectors, Gaussian smearing of 0.15 eV, a Γ-centred 3×3 mesh, and the Coulomb kernel cut off across the vacuum. The PAW files are Ti_sv, Si_GW, O, C, F and H. Each energy is the difference of two self-consistent total energies, with and without the hole (ΔSCF). The hole is spherical and has no spin, and the rest of the core is frozen. The runs have no spin. The electron goes to the Fermi level. Our own classical correction, for a charge and its mirror image with the calculated dipole, takes out the repulsion of the hole's periodic images. Charges are Bader's, from critic2, and count the hole's own. They're only a rough guide to a shift, since a hole makes its atom's basin swell, and the border between two atoms of one element moves easily. So a species' gain of Bader electrons overstates what the hole draws from the slab, most of all where its atom is bonded to the surface. A bond here is a distance within about 0.4 Å of the sum of two covalent radii.", "scale": "The calculation gives only differences, so each functional is made to match one measured line of each element, which no shift depends on: F 1s at 694.31 eV in HF gas (as given by Beach, 1985); O 1s at 539.9 eV in H2O gas (as given by Ozaki et al., 2016); C 1s at 290.84 eV in CH4 gas (as given by Wang and Chong, 2025); Ti 2p3/2 at 453.8 eV from the Fermi level in titanium (as given by the X-Ray Data Booklet); Si 2p3/2 at 107.1 eV in SiH4 gas (our estimate from the 107.3 eV that Ozaki et al., 2016 give for Si 2p, which we take for the doublet's centre).", "known_errors": "Our lab check was on faces of metals, clean and with atoms or small molecules. r²SCAN missed 19 measured shifts of the substrate's own top atoms by 0.07 eV on average, or 20% of their mean size (RPBE by 0.06 eV and PBEsol by 0.06 eV), and by 0.1 at most, and had the right sign in 15 of the 15 of 0.2 eV or more. It missed 34 binding energies by 0.20 eV on average, or 0.05% (RPBE by 0.26 eV and PBEsol by 0.27 eV), and by 0.7 at most. In a change of those from one species or surface to another it missed by 0.29 eV, or 23% of the changes' mean size. That met our own marks. It had no case like this one, with such a species on this sort of substrate, so these values' errors may be larger. The scale of Ti is set in a metallic crystal, and carries over to other materials less well. On such scales r²SCAN's binding energies of gases were off from measurements by -0.1 to +0.1 eV for Sn, -1.2 to -0.3 eV for Ti, -1.1 to -0.3 eV for Cr, +0.3 to +0.4 eV for Fe and +0.2 to +0.9 eV for Co (at most 0.3%), and no other element was tested. A distance between such a line and another element's has that error too, and shifts between like compounds should be surer. On the molecules by which we chose the PAW files, r²SCAN's shifts differed on average from those of all-electron PySCF, whose whole core relaxes, by 0.03 eV for F (3%; 8 molecules; 0.01 eV in the final-state part alone), 0.03 eV for O (2%; 8 molecules; 0.05 eV in the final-state part alone), 0.05 eV for C (1%; 10 molecules; 0.03 eV in the final-state part alone), 0.09 eV for Ti (3%; 3 molecules; 0.10 eV in the final-state part alone) and 0.18 eV for Si (7%; 6 molecules; 0.11 eV in the final-state part alone). In tests on Al, Cu or Ru, a line moved by 0.02 eV on average and 0.07 at most with the holes twice as far apart, at the same coverage (6 holes, in PBEsol); by 0.01 eV on average and 0.02 at most with a finer k-mesh (6 holes, in PBEsol); by 0.04 eV on average and 0.14 at most with a cutoff of 600 eV and exact projectors (6 holes, in r²SCAN). At the top of a tall species the holes' distance moved one by 0.11 eV. No thicker slab of a metal was tested. No shift of a surface species from a free molecule was checked against measurements, and such a one also has the error of the face's vacuum level. The lines are for this coverage, and include the field of the species in the other cells. In three PBEsol tests outside metals, a quarter of the coverage moved a line by 0.14 to 0.37 eV, or 14 to 27% of the species' change to the vacuum level. A line also depends on its structure: bonds 0.02 Å shorter moved one molecule's Hf 4f by 0.22 eV.", "substrate": {"about": "Its own lines are of a hole in a supercell of 108 atoms of the bulk crystal, at the slab's calculated lattice. The scales' crystals have lattices of their own, so even a pure metal's line can differ a little from the one that sets its scale.", "binding_energy_eV": {"Ti 2p3/2": {"r²SCAN": 453.35, "RPBE": 453.39, "PBEsol": 453.36}, "Si 2p3/2": {"r²SCAN": 98.97, "RPBE": 99.08, "PBEsol": 99.16}}, "clean_face's_work_function_eV": {"r²SCAN": 3.76, "RPBE": 3.66, "PBEsol": 3.84}, "work_function_with_the_species_in_r²SCAN_eV": 3.91}, "lines": [{"line": "F 1s", "atom": "F1", "which_is": "F in Hhfac, bonded to C, and to Ti of the surface", "atoms_like_it_with_itself": 1, "bond_lengths_ang": {"C": [1.41], "surface Ti": [2.26]}, "height_over_the_clean_face's_outermost_heavy_atom_ang": 2.1, "binding_energy_eV": {"r²SCAN": 688.42, "RPBE": 688.17, "PBEsol": 688.26}, "shifts": [{"from": "free Hhfac's F bonded to C (the mean of 3 such atoms, at 694.56 eV in r²SCAN, which lie from 694.52 to 694.63)", "eV": {"r²SCAN": -2.37, "RPBE": -2.51, "PBEsol": -2.42}, "initial-state_part_in_r²SCAN_eV": 0.29, "final-state_part_in_r²SCAN_eV": -2.66}], "in_r²SCAN": {"bader_charge_without_and_with_the_hole_e": [-0.69, 0.0], "species'_gain_of_bader_electrons_with_the_hole": 0.39, "correction_for_the_hole's_images_already_included_eV": -0.02}}, {"line": "O 1s", "atom": "O2", "which_is": "O in Hhfac, bonded to H and C, and to Ti of the surface", "atoms_like_it_with_itself": 1, "bond_lengths_ang": {"H": [0.97], "C": [1.47], "surface Ti": [2.22]}, "height_over_the_clean_face's_outermost_heavy_atom_ang": 2.0, "binding_energy_eV": {"r²SCAN": 534.25, "RPBE": 534.07, "PBEsol": 534.18}, "shifts": [{"from": "free Hhfac's O bonded to H and C", "eV": {"r²SCAN": -2.43, "RPBE": -2.49, "PBEsol": -2.37}, "initial-state_part_in_r²SCAN_eV": -0.14, "final-state_part_in_r²SCAN_eV": -2.29}], "in_r²SCAN": {"bader_charge_without_and_with_the_hole_e": [-1.23, -0.82], "species'_gain_of_bader_electrons_with_the_hole": 0.53, "correction_for_the_hole's_images_already_included_eV": -0.01}}, {"line": "C 1s", "atom": "C3", "which_is": "C in Hhfac, bonded to O and 2 C, and to Si of the surface", "atoms_like_it_with_itself": 1, "bond_lengths_ang": {"O": [1.47], "C": [1.49, 1.52], "surface Si": [2.05]}, "height_over_the_clean_face's_outermost_heavy_atom_ang": 2.1, "binding_energy_eV": {"r²SCAN": 286.88, "RPBE": 286.75, "PBEsol": 286.88}, "shifts": [{"from": "free Hhfac's C bonded to O and 2 C (the one at 294.33 eV in r²SCAN, 1.31, 1.36 and 1.52 Å from its heavy neighbours)", "eV": {"r²SCAN": -3.68, "RPBE": -3.6, "PBEsol": -3.54}, "initial-state_part_in_r²SCAN_eV": -1.23, "final-state_part_in_r²SCAN_eV": -2.45}], "in_r²SCAN": {"bader_charge_without_and_with_the_hole_e": [0.02, -0.67], "species'_gain_of_bader_electrons_with_the_hole": 0.51, "correction_for_the_hole's_images_already_included_eV": -0.02}}, {"line": "O 1s", "atom": "O4", "which_is": "O in Hhfac, bonded to C, and to Ti of the surface", "atoms_like_it_with_itself": 1, "bond_lengths_ang": {"C": [1.31], "surface Ti": [1.91]}, "height_over_the_clean_face's_outermost_heavy_atom_ang": 2.0, "binding_energy_eV": {"r²SCAN": 531.76, "RPBE": 531.64, "PBEsol": 531.81}, "shifts": [{"from": "free Hhfac's O bonded to C", "eV": {"r²SCAN": -3.39, "RPBE": -3.4, "PBEsol": -3.29}, "initial-state_part_in_r²SCAN_eV": -0.94, "final-state_part_in_r²SCAN_eV": -2.45}], "in_r²SCAN": {"bader_charge_without_and_with_the_hole_e": [-1.23, -0.75], "species'_gain_of_bader_electrons_with_the_hole": 0.45, "correction_for_the_hole's_images_already_included_eV": -0.02}}, {"line": "F 1s", "atom": "F5", "which_is": "F in Hhfac, bonded to C", "atoms_like_it_with_itself": 3, "bond_lengths_ang": {"C": [1.35]}, "height_over_the_clean_face's_outermost_heavy_atom_ang": 3.1, "binding_energy_eV": {"r²SCAN": 688.14, "RPBE": 687.97, "PBEsol": 688.01}, "shifts": [{"from": "free Hhfac's F bonded to C (the mean of 3 such atoms, at 694.42 eV in r²SCAN)", "eV": {"r²SCAN": -2.51, "RPBE": -2.54, "PBEsol": -2.52}, "initial-state_part_in_r²SCAN_eV": -0.67, "final-state_part_in_r²SCAN_eV": -1.84}], "in_r²SCAN": {"bader_charge_without_and_with_the_hole_e": [-0.67, 0.04], "species'_gain_of_bader_electrons_with_the_hole": 0.42, "range_of_the_like_atoms'_initial-state_shifts_from_this_one_eV": [-0.04, 0.11], "correction_for_the_hole's_images_already_included_eV": -0.07}}, {"line": "F 1s", "atom": "F6", "which_is": "F in Hhfac, bonded to C", "atoms_like_it_with_itself": 2, "bond_lengths_ang": {"C": [1.34]}, "height_over_the_clean_face's_outermost_heavy_atom_ang": 4.0, "binding_energy_eV": {"r²SCAN": 688.83, "RPBE": 688.62, "PBEsol": 688.68}, "shifts": [{"from": "free Hhfac's F bonded to C (the mean of 3 such atoms, at 694.56 eV in r²SCAN, which lie from 694.52 to 694.63)", "eV": {"r²SCAN": -1.97, "RPBE": -2.05, "PBEsol": -1.99}, "initial-state_part_in_r²SCAN_eV": -0.02, "final-state_part_in_r²SCAN_eV": -1.95}], "in_r²SCAN": {"bader_charge_without_and_with_the_hole_e": [-0.66, 0.04], "species'_gain_of_bader_electrons_with_the_hole": 0.44, "correction_for_the_hole's_images_already_included_eV": -0.09}}, {"line": "C 1s", "atom": "C7", "which_is": "C in Hhfac, bonded to O and 2 C", "atoms_like_it_with_itself": 1, "bond_lengths_ang": {"O": [1.31], "C": [1.35, 1.52]}, "height_over_the_clean_face's_outermost_heavy_atom_ang": 2.9, "binding_energy_eV": {"r²SCAN": 286.42, "RPBE": 286.23, "PBEsol": 286.37}, "shifts": [{"from": "free Hhfac's C bonded to O and 2 C (the one at 294.47 eV in r²SCAN, 1.23, 1.43 and 1.54 Å from its heavy neighbours)", "eV": {"r²SCAN": -4.29, "RPBE": -4.22, "PBEsol": -4.15}, "initial-state_part_in_r²SCAN_eV": -1.45, "final-state_part_in_r²SCAN_eV": -2.84}], "in_r²SCAN": {"bader_charge_without_and_with_the_hole_e": [0.57, -0.45], "species'_gain_of_bader_electrons_with_the_hole": 0.78, "correction_for_the_hole's_images_already_included_eV": -0.01}}, {"line": "C 1s", "atom": "C8", "which_is": "C in Hhfac, bonded to 3 F and C", "atoms_like_it_with_itself": 1, "bond_lengths_ang": {"F": [1.34, 1.34, 1.35], "C": [1.52]}, "height_over_the_clean_face's_outermost_heavy_atom_ang": 3.8, "binding_energy_eV": {"r²SCAN": 292.44, "RPBE": 292.07, "PBEsol": 292.13}, "shifts": [{"from": "free Hhfac's C bonded to 3 F and C (the one at 298.76 eV in r²SCAN, 1.32, 1.34, 1.35 and 1.54 Å from its heavy neighbours)", "eV": {"r²SCAN": -2.56, "RPBE": -2.59, "PBEsol": -2.57}, "initial-state_part_in_r²SCAN_eV": -0.63, "final-state_part_in_r²SCAN_eV": -1.93}], "in_r²SCAN": {"bader_charge_without_and_with_the_hole_e": [1.83, 0.79], "species'_gain_of_bader_electrons_with_the_hole": 0.62, "correction_for_the_hole's_images_already_included_eV": -0.05}}, {"line": "C 1s", "atom": "C9", "which_is": "C in Hhfac, bonded to 3 F and C", "atoms_like_it_with_itself": 1, "bond_lengths_ang": {"F": [1.32, 1.34, 1.41], "C": [1.52]}, "height_over_the_clean_face's_outermost_heavy_atom_ang": 2.9, "binding_energy_eV": {"r²SCAN": 292.31, "RPBE": 291.93, "PBEsol": 291.99}, "shifts": [{"from": "free Hhfac's C bonded to 3 F and C (the one at 299.11 eV in r²SCAN, 1.34, 1.34, 1.34 and 1.52 Å from its heavy neighbours)", "eV": {"r²SCAN": -3.04, "RPBE": -3.1, "PBEsol": -3.06}, "initial-state_part_in_r²SCAN_eV": -0.27, "final-state_part_in_r²SCAN_eV": -2.77}], "in_r²SCAN": {"bader_charge_without_and_with_the_hole_e": [1.75, 0.74], "species'_gain_of_bader_electrons_with_the_hole": 0.69, "correction_for_the_hole's_images_already_included_eV": -0.02}}, {"line": "C 1s", "atom": "C10", "which_is": "C in Hhfac, bonded to H and 2 C", "atoms_like_it_with_itself": 1, "bond_lengths_ang": {"H": [1.09], "C": [1.35, 1.49]}, "height_over_the_clean_face's_outermost_heavy_atom_ang": 2.9, "binding_energy_eV": {"r²SCAN": 284.67, "RPBE": 284.55, "PBEsol": 284.68}, "shifts": [{"from": "free Hhfac's C bonded to H and 2 C", "eV": {"r²SCAN": -3.36, "RPBE": -3.36, "PBEsol": -3.28}, "initial-state_part_in_r²SCAN_eV": -0.81, "final-state_part_in_r²SCAN_eV": -2.55}], "in_r²SCAN": {"bader_charge_without_and_with_the_hole_e": [0.19, -1.2], "species'_gain_of_bader_electrons_with_the_hole": 0.64, "correction_for_the_hole's_images_already_included_eV": -0.02}}, {"line": "Ti 2p3/2", "atom": "Ti11", "which_is": "surface Ti bonded to 8 Si, and to F of the species", "atoms_like_it_with_itself": 1, "bond_lengths_ang": {"Si": "2.54 to 2.93", "species F": [2.26]}, "height_over_the_clean_face's_outermost_heavy_atom_ang": 0.0, "binding_energy_eV": {"r²SCAN": 453.89, "RPBE": 453.88, "PBEsol": 453.86}, "shifts": [{"from": "the substrate's own line", "eV": {"r²SCAN": 0.53, "RPBE": 0.49, "PBEsol": 0.5}, "initial-state_part_in_r²SCAN_eV": 0.9, "final-state_part_in_r²SCAN_eV": -0.37}], "in_r²SCAN": {"bader_charge_without_and_with_the_hole_e": [1.28, 0.88], "correction_for_the_hole's_images_already_included_eV": 0.0}}, {"line": "Si 2p3/2", "atom": "Si12", "which_is": "surface Si bonded to 3 Si and 4 Ti, and to C of the species", "atoms_like_it_with_itself": 1, "bond_lengths_ang": {"Si": [2.53, 2.58, 2.59], "Ti": [2.61, 2.71, 2.83, 2.93], "species C": [2.05]}, "height_over_the_clean_face's_outermost_heavy_atom_ang": 0.1, "binding_energy_eV": {"r²SCAN": 99.52, "RPBE": 99.59, "PBEsol": 99.68}, "shifts": [{"from": "the substrate's own line", "eV": {"r²SCAN": 0.54, "RPBE": 0.51, "PBEsol": 0.52}, "initial-state_part_in_r²SCAN_eV": 0.53, "final-state_part_in_r²SCAN_eV": 0.01}], "in_r²SCAN": {"bader_charge_without_and_with_the_hole_e": [0.07, -0.6], "correction_for_the_hole's_images_already_included_eV": 0.0}}, {"line": "Ti 2p3/2", "atom": "Ti13", "which_is": "surface Ti bonded to 8 Si, and to O of the species", "atoms_like_it_with_itself": 2, "bond_lengths_ang": {"Si": "2.59 to 2.90", "species O": [2.22]}, "height_over_the_clean_face's_outermost_heavy_atom_ang": 0.0, "binding_energy_eV": {"r²SCAN": 453.99, "RPBE": 453.97, "PBEsol": 453.94}, "shifts": [{"from": "the substrate's own line", "eV": {"r²SCAN": 0.64, "RPBE": 0.58, "PBEsol": 0.58}, "initial-state_part_in_r²SCAN_eV": 0.97, "final-state_part_in_r²SCAN_eV": -0.33}], "in_r²SCAN": {"bader_charge_without_and_with_the_hole_e": [1.31, 0.92], "range_of_the_like_atoms'_initial-state_shifts_from_this_one_eV": [0.0, 0.19], "correction_for_the_hole's_images_already_included_eV": 0.0}}], "agreement_of_the_functionals": {"shifts_whose_sign_they_agree_on": 13, "shifts_whose_sign_they_disagree_on": 0, "their_mean_span": "0.08 eV, or 3% of the shifts' mean size"}, "clean_face's_top_atoms'_binding_energies_in_r²SCAN_eV": ["Si bonded to 2 Si and 4 Ti, 0.1 Å deep: 99.04", "Ti bonded to 8 Si, 0.1 Å deep: 453.74", "Ti bonded to 10 Si, 2.2 Å deep: 453.35", "Ti bonded to 10 Si, 2.1 Å deep: 453.68", "Si bonded to 2 Si and 5 Ti, 2.2 Å deep: 99.11"], "structure": {"about": "In Å, with z along the outward normal. The atoms with lines are numbered, and the rest of the species and the slab's nearest atoms follow.", "cell_ang": [[12.547, 0.0, 0.0], [-1.763, 12.492, 0.0], [0.0, 0.0, 22.0]], "atoms": ["F1 0.00 0.00 0.00", "O2 -2.72 -1.17 -0.15", "C3 -1.48 -1.95 0.00", "O4 -0.24 -4.68 -0.13", "F5 -2.03 -6.51 1.03", "F6 -0.99 -0.52 1.85", "C7 -1.15 -4.33 0.74", "C8 -1.50 -5.46 1.70", "C9 -0.48 -1.09 0.75", "C10 -1.77 -3.15 0.83", "Ti11 0.73 0.09 -2.14", "Si12 -1.00 -2.27 -1.97", "Ti13 -3.71 -1.48 -2.10", "F 0.60 -1.77 1.10", "F -2.40 -5.09 2.63", "F -0.41 -5.90 2.33", "H -2.52 -3.02 1.61", "H -3.18 -1.10 0.70", "Ti -0.08 -4.71 -2.04", "Si 1.51 -2.38 -2.21", "Si 0.29 1.39 -4.28", "Si -0.60 -3.36 -4.28", "Si -4.20 -0.21 -4.31", "Si 1.23 -1.23 -4.31", "Si -2.93 -3.99 -2.23", "Si -3.25 -2.80 -4.31", "Si -4.52 1.00 -2.21", "Si 2.58 2.03 -2.13", "Si -5.54 -3.47 -2.10", "Ti -1.46 -0.76 -4.17", "Si -6.41 -1.10 -2.12", "Si 3.44 -0.38 -2.14", "Si -0.11 2.74 -2.14", "Si -1.97 0.83 -2.30", "Ti 3.01 0.83 -4.34", "Ti -5.98 -2.28 -4.33", "Si -1.87 -6.84 -2.25", "Si 0.78 -7.37 -2.15"]}, "run_times": ["the ground state of a slab in VASP, in PBEsol and then RPBE and then r²SCAN (111 atoms): 5,184 s on 16 vCPUs (AMD EPYC).", "a core hole of a slab in VASP, in PBEsol and then RPBE and then r²SCAN, 13 runs (111 atoms): 2,253 to 6,746 s each on 16 vCPUs (AMD EPYC, Intel Xeon)."]}